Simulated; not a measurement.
{"material": "amorphous B₀.₇Al₀.₃O₁.₅ on monolayer WS₂", "family": "amorphous insulators on monolayer channels", "design": {"channel": "WS2", "host": "B", "guest": "Al", "share": 0.3, "nitrogen": 0}, "what": "one periodic stack of amorphous B₀.₇Al₀.₃O₁.₅ and monolayer WS₂, with two interfaces", "formula": "Al17W12B39H8O88S24", "method": "A stack is periodic, with one perfect trigonal prismatic sheet of 12 formula units between the two faces of a film of the insulator. The film was melted and quenched alone by the learned potential PET-MAD, with every mass set to 25 u, and four hydrogens on each face, which extra anions balance (two H₂O in an oxide). Restraints kept it within 21 Å, the anions apart, and each hydrogen on an anion near its face. That potential, with D3's dispersion, laid the sheet on the film and set the stack's height. Then r²SCAN+rVV10 relaxed its atoms for up to about eight steps at Γ, and r²SCAN at one other k-point lined up the sheet and the film's middle by the potentials at their atoms. The insulator's edges are medians over 6 cells of the glass alone, which PET-MAD quenched and r²SCAN relaxed. They are from PBE0 with 1/ε∞ of exact exchange, in one snapshot of PET-MAD's zero-point and 300 K vibrations. The sheet is cut from the 2H crystal, as r²SCAN+rVV10 relaxes that. Its edges are the free sheet's in HSE06, each moved as spin–orbit coupling moves r²SCAN's. The code is our DFT code, but for the crystal, the spin–orbit shifts and the glass's ε∞, which are VASP's.", "check_against_measurements": {"summary": "This method failed its check, against 20 barriers for holes by photoemission on MoS₂ and WS₂ of one or more layers. A change of insulator was 1.31 eV off (root mean square), where 0.5 was allowed and predicting no change gives 1.28. The values were 1.0 eV off, and the worst, one each of TiO₂ and ZnO, 2.5 eV. Three changes of channel on silica were 0.95 eV off, against 0.57. Six conduction edges by internal photoemission were from 0.4 eV too low to 1.4 eV too high. These figures are from before hydrogen was tethered to the anions in the melt. The channel's gap, which the barrier for electrons subtracts, is unchecked, as are the density, the permittivity and the bonds.", "properties": {}}, "caveats": ["The barriers rest on the dipoles of the film's faces, which the potential and the assumed amount of hydrogen set, and the standard errors leave that out. The potential feels no long-range field, and nothing keeps a film unpolarised. So a stack's barriers are for the film's middle, between faces whose own can differ by 2 eV. An insulator that is grown on a sheet may meet it quite differently, and its screening of the sheet's gap isn't included.", "A stack has a gap if r²SCAN gives it over 0.3 eV at its one k-point. The others are averaged in, and the mean is unsound if they are the majority.", "By our own rule, a cell is partly crystallised if its cations' strongest Bragg peak is over half a perfect crystal's. Glassy ones have 0.15 to 0.4 of it, and some lie between.", "The hybrid's gaps of these glasses can miss those of real films by about 2 eV either way. Silica's is 9.9 eV against a measured 8.9 (Afanas'ev and Stesmans, 2000).", "The quick quench leaves defects in some films, such as molecules of water, or silicon with under four anions."], "this_stack": {"electron_barrier_ev": 2.945, "hole_barrier_ev": 4.211, "r2scan_gap_at_one_k_point_ev": 2.486}, "mean_of_all_stacks": {"electron_barrier_ev": 2.328, "hole_barrier_ev": 4.826, "percent_with_a_gap": 100.0}, "partly_crystallised": false, "strongest_bragg_peak_of_the_cations": 0.178, "closest_pair_across_without_hydrogen": {"atoms": "S–O", "angstrom": 3.04}, "hydrogens_on_no_anion": 0, "oxygens_with_two_or_more_hydrogens": 1, "quench_ps": 15.0, "structure_from_learned_potential": {"lattice_angstrom": [[10.97, 0.0, 0.0], [-5.485, 9.5, 0.0], [0.0, 0.0, 28.036]], "sites_fractional": [["W", 0.1524, 0.6667, 0.0503], ["S", 0.82, 0.3336, 0.9946], ["S", 0.8184, 0.3328, 0.1061], ["W", 0.3191, 0.0004, 0.0506], ["S", 0.986, 0.6674, 0.9948], ["S", 0.9863, 0.6657, 0.1065], ["W", 0.1533, 0.1672, 0.0515], ["S", 0.8204, 0.8331, 0.9949], ["S", 0.8184, 0.8333, 0.1067], ["W", 0.3198, 0.4999, 0.0502], ["S", 0.9869, 0.1671, 0.9959], ["S", 0.9849, 0.1674, 0.1064], ["W", 0.4862, 0.8329, 0.0497], ["S", 0.1529, 0.4998, 0.9946], ["S", 0.1535, 0.5008, 0.106], ["W", 0.4857, 0.3334, 0.0502], ["S", 0.1505, 1.0, 0.9964], ["S", 0.1536, 0.0002, 0.107], ["W", 0.653, 0.6667, 0.0505], ["S", 0.3182, 0.3323, 0.9949], ["S", 0.3207, 0.3352, 0.1065], ["W", 0.8191, 0.999, 0.0504], ["S", 0.4863, 0.6659, 0.9944], ["S", 0.4859, 0.6672, 0.1058], ["W", 0.6526, 0.1671, 0.05], ["S", 0.3186, 0.8338, 0.9945], ["S", 0.3204, 0.834, 0.1057], ["W", 0.8195, 0.5001, 0.0504], ["S", 0.485, 0.1663, 0.9945], ["S", 0.4863, 0.1672, 0.1057], ["W", 0.9855, 0.8327, 0.0514], ["S", 0.6528, 0.5, 0.9946], ["S", 0.6525, 0.4997, 0.106], ["W", 0.986, 0.3344, 0.0507], ["S", 0.6536, 0.0006, 0.9943], ["S", 0.6523, 0.9997, 0.1048], ["B", 0.2043, 0.1421, 0.3298], ["O", 0.6285, 0.34, 0.3973], ["O", 0.2691, 0.1647, 0.4603], ["O", 0.665, 0.4323, 0.475], ["B", 0.7462, 0.5898, 0.67], ["O", 0.5316, 0.0484, 0.5154], ["B", 0.4272, 0.8463, 0.3625], ["B", 0.5479, 0.3101, 0.8047], ["Al", 0.2416, 0.0675, 0.5133], ["O", 0.6721, 0.4284, 0.8198], ["B", 0.1174, 0.9479, 0.8743], ["Al", 0.2774, 0.5912, 0.6285], ["B", 0.6854, 0.7209, 0.7566], ["B", 0.8716, 0.8317, 0.699], ["B", 0.1219, 0.6024, 0.8112], ["O", 0.9253, 0.838, 0.4582], ["O", 0.8251, 0.2929, 0.625], ["O", 0.6484, 0.6152, 0.7876], ["O", 0.7801, 0.3846, 0.3301], ["Al", 0.6949, 0.574, 0.5103], ["O", 0.0265, 0.6536, 0.3581], ["B", 0.4479, 0.1152, 0.6565], ["O", 0.8294, 0.8136, 0.7447], ["O", 0.3805, 0.4905, 0.3968], ["O", 0.9924, 0.2373, 0.557], ["B", 0.2466, 0.2585, 0.4841], ["O", 0.058, 0.7527, 0.6734], ["B", 0.0449, 0.7844, 0.627], ["Al", 0.9609, 0.3694, 0.5835], ["O", 0.2046, 0.6107, 0.7718], ["O", 0.6816, 0.6968, 0.4757], ["B", 0.3891, 0.8704, 0.6398], ["O", 0.3454, 0.4995, 0.8959], ["O", 0.0516, 0.2673, 0.8886], ["O", 0.6521, 0.0031, 0.4564], ["O", 0.7674, 0.112, 0.5294], ["B", 0.2795, 0.9734, 0.3647], ["Al", 0.9695, 0.2329, 0.4237], ["O", 0.1288, 0.1544, 0.6344], ["O", 0.2624, 0.3819, 0.4682], ["O", 0.4322, 0.3142, 0.7932], ["O", 0.0572, 0.0176, 0.8563], ["O", 0.5534, 0.1886, 0.8042], ["O", 0.8017, 0.6431, 0.359], ["B", 0.6105, 0.152, 0.2396], ["O", 0.3678, 0.9823, 0.6392], ["Al", 0.1955, 0.4273, 0.8618], ["Al", 0.0313, 0.1521, 0.8389], ["B", 0.7201, 0.5667, 0.8151], ["O", 0.0906, 0.5931, 0.445], ["O", 0.576, 0.1633, 0.3443], ["B", 0.7849, 0.7876, 0.4484], ["O", 0.4473, 0.0137, 0.7437], ["O", 0.071, 0.9179, 0.6146], ["O", 0.8074, 0.7388, 0.6634], ["B", 0.4932, 0.0594, 0.3152], ["O", 0.0647, 0.8053, 0.8703], ["Al", 0.1696, 0.2869, 0.5823], ["B", 0.45, 0.0567, 0.7891], ["O", 0.2132, 0.8942, 0.4014], ["O", 0.9074, 0.3474, 0.4381], ["O", 0.1088, 0.893, 0.5141], ["O", 0.1169, 0.3254, 0.2715], ["B", 0.9759, 0.7051, 0.8387], ["B", 0.1751, 0.5933, 0.7253], ["O", 0.3434, 0.3723, 0.61], ["O", 0.8345, 0.5452, 0.6879], ["Al", 0.5178, 0.5187, 0.6116], ["B", 0.9616, 0.4859, 0.4367], ["O", 0.4966, 0.8789, 0.6716], ["B", 0.9522, 0.611, 0.5529], ["O", 0.2877, 0.0852, 0.3425], ["B", 0.6858, 0.2251, 0.6208], ["Al", 0.3058, 0.281, 0.6649], ["O", 0.9635, 0.1402, 0.7284], ["O", 0.3059, 0.757, 0.6137], ["O", 0.2789, 0.2764, 0.3126], ["Al", 0.7111, 0.7299, 0.352], ["O", 0.694, 0.287, 0.2539], ["O", 0.8373, 0.6652, 0.8389], ["B", 0.046, 0.084, 0.7272], ["O", 0.3026, 0.5002, 0.3171], ["O", 0.6172, 0.5498, 0.5631], ["Al", 0.2814, 0.2923, 0.7679], ["O", 0.8555, 0.1055, 0.3803], ["Al", 0.5859, 0.0369, 0.7101], ["B", 0.2577, 0.4002, 0.4187], ["O", 0.3534, 0.963, 0.8202], ["B", 0.5058, 0.1222, 0.5494], ["O", 0.1325, 0.3258, 0.3962], ["B", 0.8047, 0.3523, 0.285], ["O", 0.7507, 0.8339, 0.4061], ["B", 0.8982, 0.613, 0.3735], ["O", 0.5886, 0.7393, 0.7337], ["O", 0.7846, 0.877, 0.3119], ["B", 0.6517, 0.0539, 0.4994], ["O", 0.0647, 0.0658, 0.3325], ["O", 0.9409, 0.4859, 0.5458], ["O", 0.2079, 0.2137, 0.5322], ["O", 0.6109, 0.2112, 0.581], ["O", 0.0289, 0.6505, 0.806], ["O", 0.2428, 0.0197, 0.9001], ["O", 0.4001, 0.197, 0.6691], ["O", 0.993, 0.9668, 0.6879], ["Al", 0.6972, 0.9645, 0.4037], ["O", 0.5664, 0.9028, 0.3608], ["O", 0.4574, 0.6319, 0.6341], ["O", 0.879, 0.1499, 0.2797], ["O", 0.7289, 0.0699, 0.7411], ["O", 0.179, 0.3097, 0.8139], ["O", 0.2807, 0.6154, 0.6935], ["O", 0.9557, 0.1428, 0.477], ["O", 0.163, 0.1117, 0.7481], ["O", 0.6136, 0.5034, 0.6592], ["O", 0.1417, 0.4379, 0.6041], ["O", 0.042, 0.5461, 0.7075], ["Al", 0.9073, 0.0586, 0.3256], ["O", 0.5988, 0.1598, 0.663], ["B", 0.9779, 0.6145, 0.69], ["O", 0.6257, 0.1142, 0.195], ["O", 0.8976, 0.6695, 0.5186], ["Al", 0.1669, 0.7142, 0.3984], ["B", 0.9829, 0.8072, 0.4964], ["B", 0.4089, 0.5396, 0.3506], ["B", 0.23, 0.3672, 0.3012], ["B", 0.9794, 0.2887, 0.2738], ["B", 0.7096, 0.4298, 0.4317], ["O", 0.3273, 0.7294, 0.3816], ["O", 0.8776, 0.1003, 0.8077], ["Al", 0.4717, 0.7091, 0.6906], ["B", 0.6622, 0.2998, 0.3561], ["O", 0.3793, 0.1101, 0.5513], ["O", 0.7131, 0.9078, 0.2231], ["B", 0.8522, 0.1037, 0.7612], ["O", 0.5057, 0.0501, 0.2679], ["O", 0.1342, 0.5421, 0.8507], ["O", 0.938, 0.3879, 0.272], ["O", 0.8572, 0.5272, 0.4192], ["B", 0.9055, 0.1584, 0.5184], ["O", 0.541, 0.6266, 0.3367], ["O", 0.3017, 0.3723, 0.7129], ["O", 0.0052, 0.6799, 0.5948], ["B", 0.0669, 0.0137, 0.6429], ["O", 0.3801, 0.9384, 0.3388], ["H", 0.5686, 0.014, 0.1902], ["H", 0.7757, 0.008, 0.2284], ["H", 0.7506, 0.8834, 0.1959], ["H", 0.7403, 0.8652, 0.2803], ["H", 0.3988, 0.6001, 0.8976], ["H", 0.3545, 0.0071, 0.8501], ["H", 0.261, 0.9521, 0.9158], ["H", 0.0281, 0.2418, 0.9216]]}, "structure_after_r2scan": {"lattice_angstrom": [[10.97, 0.0, 0.0], [-5.485, 9.5, 0.0], [0.0, 0.0, 28.036]], "sites_fractional": [["W", 0.0929, 0.6305, 0.049], ["S", 0.7599, 0.2972, 0.993], ["S", 0.7603, 0.2985, 0.1049], ["W", 0.2595, 0.9636, 0.0495], ["S", 0.9264, 0.6312, 0.9932], ["S", 0.9263, 0.6293, 0.1053], ["W", 0.0934, 0.1305, 0.0499], ["S", 0.7598, 0.7966, 0.9937], ["S", 0.7591, 0.7968, 0.1056], ["W", 0.2598, 0.4632, 0.0492], ["S", 0.9265, 0.1297, 0.9939], ["S", 0.9257, 0.1308, 0.1056], ["W", 0.4256, 0.7964, 0.0491], ["S", 0.0936, 0.4639, 0.9931], ["S", 0.0932, 0.464, 0.1051], ["W", 0.426, 0.297, 0.0493], ["S", 0.0914, 0.963, 0.9942], ["S", 0.0933, 0.9635, 0.1059], ["W", 0.5926, 0.6302, 0.0495], ["S", 0.2589, 0.2959, 0.9934], ["S", 0.2602, 0.2975, 0.1056], ["W", 0.7594, 0.9632, 0.0495], ["S", 0.4265, 0.6305, 0.9935], ["S", 0.4256, 0.6301, 0.1053], ["W", 0.5936, 0.1308, 0.0493], ["S", 0.2593, 0.7976, 0.993], ["S", 0.2593, 0.7965, 0.1052], ["W", 0.7597, 0.4639, 0.0489], ["S", 0.4267, 0.1305, 0.9936], ["S", 0.427, 0.1306, 0.1053], ["W", 0.9261, 0.7966, 0.0499], ["S", 0.5923, 0.4638, 0.9932], ["S", 0.5931, 0.4634, 0.1052], ["W", 0.9264, 0.2976, 0.0493], ["S", 0.5931, 0.9635, 0.9933], ["S", 0.5917, 0.9622, 0.1046], ["B", 0.2231, 0.1462, 0.3295], ["O", 0.6475, 0.3353, 0.4017], ["O", 0.2802, 0.1699, 0.4609], ["O", 0.6863, 0.4288, 0.4795], ["B", 0.7587, 0.6013, 0.6719], ["O", 0.5489, 0.0646, 0.5134], ["B", 0.4441, 0.8481, 0.3623], ["B", 0.5628, 0.3312, 0.8008], ["Al", 0.2561, 0.0758, 0.5143], ["O", 0.6889, 0.4441, 0.8174], ["B", 0.1151, 0.9639, 0.8708], ["Al", 0.2901, 0.5988, 0.6291], ["B", 0.6963, 0.7367, 0.7583], ["B", 0.8804, 0.8451, 0.6998], ["B", 0.1392, 0.6124, 0.8129], ["O", 0.94, 0.8474, 0.4615], ["O", 0.8374, 0.3003, 0.6266], ["O", 0.6628, 0.634, 0.7903], ["O", 0.803, 0.3833, 0.3354], ["Al", 0.7102, 0.5734, 0.5119], ["O", 0.0384, 0.6537, 0.359], ["B", 0.4559, 0.1214, 0.6549], ["O", 0.8391, 0.8297, 0.7454], ["O", 0.3959, 0.4953, 0.3974], ["O", 0.0064, 0.2456, 0.5581], ["B", 0.2582, 0.2642, 0.4847], ["O", 0.0703, 0.7669, 0.676], ["B", 0.057, 0.7957, 0.6294], ["Al", 0.9742, 0.3762, 0.5856], ["O", 0.2219, 0.6227, 0.773], ["O", 0.6954, 0.6873, 0.4733], ["B", 0.3984, 0.8767, 0.6381], ["O", 0.3531, 0.4809, 0.8951], ["O", 0.0554, 0.2696, 0.8875], ["O", 0.6651, 0.9974, 0.4591], ["O", 0.782, 0.1219, 0.5298], ["B", 0.2972, 0.9747, 0.362], ["Al", 0.985, 0.2389, 0.4248], ["O", 0.1409, 0.1652, 0.6354], ["O", 0.2747, 0.3877, 0.4686], ["O", 0.4447, 0.3368, 0.7956], ["O", 0.0403, 0.0117, 0.8479], ["O", 0.5681, 0.2114, 0.7911], ["O", 0.8121, 0.6402, 0.36], ["B", 0.6417, 0.1622, 0.2414], ["O", 0.3768, 0.9887, 0.6372], ["Al", 0.2041, 0.4277, 0.8623], ["Al", 0.0285, 0.1585, 0.8365], ["B", 0.7372, 0.5836, 0.8153], ["O", 0.1086, 0.6008, 0.4454], ["O", 0.5912, 0.165, 0.346], ["B", 0.8, 0.7878, 0.449], ["O", 0.4513, 0.0116, 0.7412], ["O", 0.0817, 0.928, 0.6159], ["O", 0.8174, 0.7497, 0.6648], ["B", 0.5155, 0.0627, 0.3153], ["O", 0.0821, 0.825, 0.8706], ["Al", 0.1831, 0.2948, 0.5831], ["B", 0.4539, 0.0786, 0.7821], ["O", 0.2301, 0.8979, 0.3991], ["O", 0.9244, 0.354, 0.4407], ["O", 0.125, 0.9003, 0.5165], ["O", 0.1383, 0.3291, 0.2697], ["B", 0.9945, 0.7207, 0.8399], ["B", 0.1895, 0.6057, 0.7266], ["O", 0.3575, 0.3814, 0.6106], ["O", 0.8475, 0.559, 0.6911], ["Al", 0.5318, 0.5279, 0.6127], ["B", 0.9795, 0.4927, 0.4383], ["O", 0.5068, 0.8866, 0.6695], ["B", 0.9677, 0.6205, 0.5558], ["O", 0.305, 0.0849, 0.3387], ["B", 0.6984, 0.2352, 0.6208], ["Al", 0.3185, 0.2916, 0.666], ["O", 0.9818, 0.1592, 0.7298], ["O", 0.3154, 0.7621, 0.6125], ["O", 0.2983, 0.2803, 0.3121], ["Al", 0.7274, 0.733, 0.3528], ["O", 0.7191, 0.2959, 0.2581], ["O", 0.8554, 0.6793, 0.8389], ["B", 0.0597, 0.0989, 0.7264], ["O", 0.3192, 0.5032, 0.3171], ["O", 0.6318, 0.5592, 0.5641], ["Al", 0.2929, 0.3053, 0.7682], ["O", 0.87, 0.1086, 0.3826], ["Al", 0.5937, 0.0433, 0.7079], ["B", 0.2715, 0.4059, 0.4189], ["O", 0.3473, 0.0091, 0.8138], ["B", 0.5248, 0.1386, 0.548], ["O", 0.1463, 0.3328, 0.3964], ["B", 0.8291, 0.3579, 0.2893], ["O", 0.7676, 0.8367, 0.407], ["B", 0.9106, 0.6133, 0.375], ["O", 0.5969, 0.7507, 0.7353], ["O", 0.8056, 0.8819, 0.3137], ["B", 0.6664, 0.0611, 0.4997], ["O", 0.0842, 0.0743, 0.3357], ["O", 0.9577, 0.4961, 0.5486], ["O", 0.2206, 0.2204, 0.5331], ["O", 0.6304, 0.2259, 0.5796], ["O", 0.0487, 0.6636, 0.8087], ["O", 0.235, 0.0581, 0.896], ["O", 0.4079, 0.2025, 0.6684], ["O", 0.0002, 0.9798, 0.688], ["Al", 0.7125, 0.9659, 0.4057], ["O", 0.5834, 0.9065, 0.3624], ["O", 0.4706, 0.6408, 0.6349], ["O", 0.9002, 0.1585, 0.2834], ["O", 0.7417, 0.0735, 0.7341], ["O", 0.1819, 0.3126, 0.8129], ["O", 0.293, 0.6269, 0.6939], ["O", 0.9718, 0.1509, 0.4784], ["O", 0.1808, 0.1272, 0.7442], ["O", 0.6268, 0.5127, 0.6605], ["O", 0.1543, 0.444, 0.6059], ["O", 0.056, 0.5608, 0.7098], ["Al", 0.9253, 0.0634, 0.3283], ["O", 0.6066, 0.1672, 0.6614], ["B", 0.9912, 0.6287, 0.6927], ["O", 0.6657, 0.1312, 0.197], ["O", 0.9128, 0.6777, 0.5211], ["Al", 0.1827, 0.7177, 0.3976], ["B", 0.998, 0.8153, 0.4992], ["B", 0.4247, 0.5444, 0.3511], ["B", 0.2496, 0.3707, 0.3003], ["B", 0.002, 0.2957, 0.276], ["B", 0.728, 0.4283, 0.4355], ["O", 0.3417, 0.7308, 0.3804], ["O", 0.8753, 0.1158, 0.806], ["Al", 0.4837, 0.7195, 0.691], ["B", 0.682, 0.2983, 0.3599], ["O", 0.3978, 0.1251, 0.551], ["O", 0.7353, 0.9116, 0.2264], ["B", 0.8605, 0.1157, 0.7587], ["O", 0.5346, 0.0563, 0.2683], ["O", 0.1506, 0.549, 0.8518], ["O", 0.9636, 0.3972, 0.2763], ["O", 0.8731, 0.5323, 0.4218], ["B", 0.9202, 0.1674, 0.5193], ["O", 0.5569, 0.6326, 0.3375], ["O", 0.32, 0.3886, 0.7132], ["O", 0.0165, 0.689, 0.5981], ["B", 0.0771, 0.0243, 0.6438], ["O", 0.3993, 0.9402, 0.3373], ["H", 0.6067, 0.0331, 0.1891], ["H", 0.7977, 0.0128, 0.2286], ["H", 0.7657, 0.8808, 0.1989], ["H", 0.7659, 0.8726, 0.2811], ["H", 0.4299, 0.5754, 0.8936], ["H", 0.3544, 0.0625, 0.8421], ["H", 0.2742, 0.0106, 0.9137], ["H", 0.9954, 0.2571, 0.9142]]}, "definitions": "The barrier for holes is the channel's valence edge less the insulator's, and that for electrons is the insulator's conduction edge less the channel's. By our own rule, the glass's valence edge passes over one filled level for every 20 anions, which in oxides usually puts it 0.2 to 0.7 eV under the highest, and with nitrogen can put it further. Its conduction edge passes over up to as many empty levels that are spread over fewer than ten atoms.", "run_times": ["r²SCAN and HSE06 on the channel in our DFT code, 2 runs (3 to 12 atoms): 22 to 28 s each on 16 vCPUs (AMD EPYC, Intel Xeon).", "melt, quench and vibrations of the glass with PET-MAD, 6 runs (125 atoms): 2,327 to 3,425 s each on 4 vCPUs (AMD EPYC).", "r²SCAN relaxation of the glass in our DFT code, 6 runs (125 atoms): 206 to 721 s each on 16 vCPUs (AMD EPYC, Intel Xeon).", "levels of the glass in our DFT code, once with HSE06 and twice with dielectric-dependent PBE0, 6 runs (125 atoms): 221 to 334 s each on 16 vCPUs (AMD EPYC).", "melt and quench of the film with PET-MAD, 16 runs (152 atoms): 1,236 to 3,386 s each on 4 vCPUs (AMD EPYC, Intel Xeon).", "relaxation of the sheet on the film with PET-MAD and D3, 16 runs (188 atoms): 321 to 999 s each on 4 vCPUs (AMD EPYC, Intel Xeon).", "r²SCAN+rVV10 relaxation of the stack in our DFT code, 16 runs (188 atoms): 51 to 105 s each on 16 vCPUs (AMD EPYC)."]}